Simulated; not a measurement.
{"formula": "BaGa2Si2O8", "space_group": "C2/c", "property": "permittivity and refractive index", "units": {}, "notes": ["The starting structure is a measured one from the Crystallography Open Database, with 52 atoms in the primitive cell.", "A method without structure_from relaxed the crystal itself. Its time sums all of its runs on this crystal, with any search of magnetic orders. A method with structure_from starts from that ground state, whose runs its time leaves out, and so does one with relaxed_again_from, which then relaxes the crystal by its own method. Runs on elements and free atoms, which many crystals share, are mostly left out too. Machines differ, so like runs' times can differ severalfold. K-points are counted before symmetry."], "notes_on_several_methods": [{"methods": ["B3LYP", "HSE06", "HSE06+D3", "HSEsol", "PBE0", "r²SCAN0", "r²SCANh"], "note": "The force constants come from a coarser k-mesh than usual, and are corrected by the change that r²SCAN shows between the two."}], "calculated": {"the local density approximation": [{"method": "LDA", "program": "dft", "structure_from": "LDA", "calculation": "the dielectric response", "qualified_as": {"refractive index": "of the electrons alone, at long wavelengths", "birefringence": "of the electrons alone, at long wavelengths; in size"}, "values": {"static permittivity": 8.26, "electronic permittivity": 2.9, "refractive index": 1.7, "birefringence": 0.02}, "details": {"static permittivity": "a mean over directions, with 9.3 along a, 8.01 across it in the plane of a and b, and 7.47 normal to that of the calculated C2/c cell", "electronic permittivity": "a mean over directions, with 2.89 along a, 2.9 across it in the plane of a and b, and 2.9 normal to that of the calculated C2/c cell"}, "vCPU_hours": 0.93, "longest_run": "LDA DFPT Γ-point phonons, permittivity and Born charges with their ground state (52 atoms, 18 k-points, 18-point k-mesh for the density and further k-points of its own for the field's response): 3.5 min on 16 vCPUs (AMD EPYC)"}], "GGAs": [{"method": "BLYP", "program": "dft", "structure_from": "BLYP", "calculation": "the dielectric response", "qualified_as": {"refractive index": "of the electrons alone, at long wavelengths", "birefringence": "of the electrons alone, at long wavelengths; in size"}, "values": {"static permittivity": 8.49, "electronic permittivity": 2.79, "refractive index": 1.67, "birefringence": 0.0118}, "details": {"static permittivity": "a mean over directions, with 9.18 along a, 8.4 across it in the plane of a and b, and 7.9 normal to that of the calculated C2/c cell", "electronic permittivity": "a mean over directions, with 2.79 along a, 2.8 across it in the plane of a and b, and 2.79 normal to that of the calculated C2/c cell"}, "vCPU_hours": 0.56, "longest_run": "BLYP DFPT Γ-point phonons, permittivity and Born charges with their ground state (52 atoms, 12 k-points, 12-point k-mesh for the density and further k-points of its own for the field's response): 2.1 min on 16 vCPUs (AMD EPYC)"}, {"method": "PBE", "program": "dft", "structure_from": "PBE", "calculation": "the dielectric response", "qualified_as": {"refractive index": "of the electrons alone, at long wavelengths", "birefringence": "of the electrons alone, at long wavelengths; in size"}, "values": {"static permittivity": 8.64, "electronic permittivity": 2.84, "refractive index": 1.69, "birefringence": 0.0138}, "details": {"static permittivity": "a mean over directions, with 9.45 along a, 8.48 across it in the plane of a and b, and 8 normal to that of the calculated C2/c cell", "electronic permittivity": "a mean over directions, with 2.84 along a, 2.85 across it in the plane of a and b, and 2.84 normal to that of the calculated C2/c cell", "refractive index": "a mean over directions, with 1.68 along a, 1.69 across it in the plane of a and b, and 1.69 normal to that of the calculated C2/c cell"}, "vCPU_hours": 5.3, "longest_run": "PBE DFPT Γ-point phonons, permittivity and Born charges with their ground state (52 atoms, 12 k-points, 16-point k-mesh for the field's response in a reduced basis): 20 min on 16 vCPUs (AMD EPYC)"}, {"method": "PBEsol", "program": "dft", "structure_from": "PBEsol", "calculation": "the dielectric response", "qualified_as": {"refractive index": "of the electrons alone, at long wavelengths", "birefringence": "of the electrons alone, at long wavelengths; in size"}, "values": {"static permittivity": 8.51, "electronic permittivity": 2.89, "refractive index": 1.7, "birefringence": 0.0169}, "details": {"static permittivity": "a mean over directions, with 9.44 along a, 8.3 across it in the plane of a and b, and 7.79 normal to that of the calculated C2/c cell", "electronic permittivity": "a mean over directions, with 2.88 along a, 2.89 across it in the plane of a and b, and 2.89 normal to that of the calculated C2/c cell"}, "vCPU_hours": 1.5, "longest_run": "PBEsol DFPT Γ-point phonons, permittivity and Born charges with their ground state (52 atoms, 18 k-points, 18-point k-mesh for the density and further k-points of its own for the field's response): 5.5 min on 16 vCPUs (Intel Xeon)"}, {"method": "revPBE", "program": "dft", "structure_from": "revPBE", "calculation": "the dielectric response", "qualified_as": {"refractive index": "of the electrons alone, at long wavelengths", "birefringence": "of the electrons alone, at long wavelengths; in size"}, "values": {"static permittivity": 9.01, "electronic permittivity": 2.81, "refractive index": 1.68, "birefringence": 0.0114}, "details": {"static permittivity": "a mean over directions, with 9.83 along a, 8.8 across it in the plane of a and b, and 8.39 normal to that of the calculated C2/c cell", "electronic permittivity": "a mean over directions, with 2.8 along a, 2.81 across it in the plane of a and b, and 2.81 normal to that of the calculated C2/c cell", "refractive index": "a mean over directions, with 1.67 along a, 1.68 across it in the plane of a and b, and 1.68 normal to that of the calculated C2/c cell"}, "vCPU_hours": 0.76, "longest_run": "revPBE DFPT Γ-point phonons, permittivity and Born charges with their ground state (52 atoms, 12 k-points, 12-point k-mesh for the density and further k-points of its own for the field's response): 2.8 min on 16 vCPUs (AMD EPYC)"}, {"method": "RPBE", "program": "dft", "structure_from": "RPBE", "calculation": "the dielectric response", "qualified_as": {"refractive index": "of the electrons alone, at long wavelengths", "birefringence": "of the electrons alone, at long wavelengths; in size"}, "values": {"static permittivity": 9.12, "electronic permittivity": 2.8, "refractive index": 1.67, "birefringence": 0.0108}, "details": {"static permittivity": "a mean over directions, with 9.93 along a, 8.91 across it in the plane of a and b, and 8.52 normal to that of the calculated C2/c cell"}, "vCPU_hours": 0.57, "longest_run": "RPBE DFPT Γ-point phonons, permittivity and Born charges with their ground state (52 atoms, 12 k-points, 12-point k-mesh for the density and further k-points of its own for the field's response): 2.1 min on 16 vCPUs (AMD EPYC)"}], "GGAs with dispersion forces": [{"method": "PBE+D3", "program": "dft", "structure_from": "PBE+D3", "calculation": "the dielectric response", "qualified_as": {"refractive index": "of the electrons alone, at long wavelengths", "birefringence": "of the electrons alone, at long wavelengths; in size"}, "values": {"static permittivity": 8.44, "electronic permittivity": 2.86, "refractive index": 1.69, "birefringence": 0.0177}, "details": {"static permittivity": "a mean over directions, with 9.33 along a, 8.34 across it in the plane of a and b, and 7.65 normal to that of the calculated C2/c cell", "electronic permittivity": "a mean over directions, with 2.85 along a, 2.86 across it in the plane of a and b, and 2.86 normal to that of the calculated C2/c cell"}, "vCPU_hours": 15, "longest_run": "PBE+D3 DFPT Γ-point phonons, permittivity and Born charges with their ground state (52 atoms, 18 k-points): 55 min on 16 vCPUs (Intel Xeon)"}, {"method": "revPBE+D3", "program": "dft", "structure_from": "revPBE+D3", "calculation": "the dielectric response", "qualified_as": {"refractive index": "of the electrons alone, at long wavelengths", "birefringence": "of the electrons alone, at long wavelengths; in size"}, "values": {"static permittivity": 8.56, "electronic permittivity": 2.84, "refractive index": 1.69, "birefringence": 0.0187}, "details": {"static permittivity": "a mean over directions, with 9.46 along a, 8.52 across it in the plane of a and b, and 7.69 normal to that of the calculated C2/c cell", "electronic permittivity": "a mean over directions, with 2.83 along a, 2.84 across it in the plane of a and b, and 2.84 normal to that of the calculated C2/c cell", "refractive index": "a mean over directions, with 1.68 along a, 1.69 across it in the plane of a and b, and 1.69 normal to that of the calculated C2/c cell"}, "vCPU_hours": 0.78, "longest_run": "revPBE+D3 DFPT Γ-point phonons, permittivity and Born charges with their ground state (52 atoms, 18 k-points, 18-point k-mesh for the density and further k-points of its own for the field's response): 2.9 min on 16 vCPUs (AMD EPYC)"}], "meta-GGAs": [{"method": "r²SCAN", "program": "dft", "structure_from": "r²SCAN", "calculation": "the dielectric response", "qualified_as": {"refractive index": "of the electrons alone, at long wavelengths", "birefringence": "of the electrons alone, at long wavelengths; in size"}, "values": {"static permittivity": 7.93, "electronic permittivity": 2.7, "refractive index": 1.64, "birefringence": 0.0157}, "details": {"static permittivity": "a mean over directions, with 8.76 along a, 7.77 across it in the plane of a and b, and 7.26 normal to that of the calculated C2/c cell"}, "vCPU_hours": 1.4, "longest_run": "r²SCAN DFPT Γ-point phonons, permittivity and Born charges with their ground state (52 atoms, 18 k-points, 18-point k-mesh for the density and further k-points of its own for the field's response): 5.2 min on 16 vCPUs (Intel Xeon)"}, {"method": "r²SCAN", "program": "dft", "structure_from": "r²SCAN+rVV10", "calculation": "the dielectric response", "qualified_as": {"refractive index": "of the electrons alone, at long wavelengths", "birefringence": "of the electrons alone, at long wavelengths; in size"}, "values": {"electronic permittivity": 2.71, "refractive index": 1.65, "birefringence": 0.018}, "details": {"electronic permittivity": "a mean over directions, with 2.71 along a, 2.72 across it in the plane of a and b, and 2.72 normal to that of the calculated C2/c cell"}, "vCPU_hours": 3.7, "longest_run": "r²SCAN+rVV10 finite-difference Γ-point phonons with their ground state (52 atoms, 18 k-points): 13 min on 16 vCPUs (AMD EPYC)", "time_is_shared_with": ["r²SCAN+rVV10"]}, {"method": "r²SCAN", "program": "dft", "structure_from": "r²SCAN+D4", "calculation": "the dielectric response", "qualified_as": {"refractive index": "of the electrons alone, at long wavelengths", "birefringence": "of the electrons alone, at long wavelengths; in size"}, "values": {"electronic permittivity": 2.71, "refractive index": 1.65, "birefringence": 0.0171}, "details": {"refractive index": "a mean over directions, with 1.64 along a, 1.65 across it in the plane of a and b, and 1.65 normal to that of the calculated C2/c cell"}, "vCPU_hours": 2.5, "longest_run": "r²SCAN+D4 finite-difference Γ-point phonons with their ground state (52 atoms, 18 k-points): 8.9 min on 16 vCPUs (AMD EPYC)", "time_is_shared_with": ["r²SCAN+D4"]}, {"method": "r²SCAN+D3", "program": "dft", "structure_from": "r²SCAN+D3", "calculation": "the dielectric response", "qualified_as": {"refractive index": "of the electrons alone, at long wavelengths", "birefringence": "of the electrons alone, at long wavelengths; in size"}, "values": {"static permittivity": 7.88, "electronic permittivity": 2.71, "refractive index": 1.65, "birefringence": 0.0173}, "details": {"static permittivity": "a mean over directions, with 8.79 along a, 7.71 across it in the plane of a and b, and 7.15 normal to that of the calculated C2/c cell", "refractive index": "a mean over directions, with 1.64 along a, 1.65 across it in the plane of a and b, and 1.65 normal to that of the calculated C2/c cell"}, "vCPU_hours": 4.0, "longest_run": "r²SCAN+D3 DFPT Γ-point phonons, permittivity and Born charges with their ground state (52 atoms, 18 k-points, 18-point k-mesh for the density and further k-points of its own for the field's response): 15 min on 16 vCPUs (Intel Xeon)"}, {"method": "r²SCAN+D4", "program": "dft", "structure_from": "r²SCAN+D4", "calculation": "the dielectric response", "values": {"static permittivity": 7.88}, "details": {"static permittivity": "a mean over directions, with 8.78 along a, 7.72 across it in the plane of a and b, and 7.15 normal to that of the calculated C2/c cell"}, "vCPU_hours": 2.5, "longest_run": "r²SCAN+D4 finite-difference Γ-point phonons with their ground state (52 atoms, 18 k-points): 8.9 min on 16 vCPUs (AMD EPYC)", "time_is_shared_with": ["r²SCAN"]}, {"method": "r²SCAN+rVV10", "program": "dft", "structure_from": "r²SCAN+rVV10", "calculation": "the dielectric response", "values": {"static permittivity": 7.91}, "details": {"static permittivity": "a mean over directions, with 8.87 along a, 7.71 across it in the plane of a and b, and 7.14 normal to that of the calculated C2/c cell"}, "vCPU_hours": 3.7, "longest_run": "r²SCAN+rVV10 finite-difference Γ-point phonons with their ground state (52 atoms, 18 k-points): 13 min on 16 vCPUs (AMD EPYC)", "time_is_shared_with": ["r²SCAN"]}], "hybrid functionals": [{"method": "B3LYP", "program": "dft", "structure_from": "B3LYP", "calculation": "the dielectric response", "qualified_as": {"refractive index": "of the electrons alone, at long wavelengths", "birefringence": "of the electrons alone, at long wavelengths; in size"}, "values": {"static permittivity": 7.88, "electronic permittivity": 2.59, "refractive index": 1.61, "birefringence": 0.014}, "details": {"static permittivity": "a mean over directions, with 8.55 along a, 7.79 across it in the plane of a and b, and 7.31 normal to that of the calculated C2/c cell"}, "vCPU_hours": 93, "longest_run": "B3LYP DFPT Γ-point phonons with their ground state (52 atoms, 9 k-points): 2.7 h on 32 vCPUs (AMD EPYC)"}, {"method": "HSE06", "program": "dft", "structure_from": "HSE06", "calculation": "the dielectric response", "qualified_as": {"refractive index": "of the electrons alone, at long wavelengths", "birefringence": "of the electrons alone, at long wavelengths; in size"}, "values": {"static permittivity": 7.99, "electronic permittivity": 2.6, "refractive index": 1.61, "birefringence": 0.015}, "details": {"static permittivity": "a mean over directions, with 8.77 along a, 7.8 across it in the plane of a and b, and 7.38 normal to that of the calculated C2/c cell"}, "vCPU_hours": 24, "longest_run": "HSE06 DFPT Γ-point phonons with their ground state (52 atoms, 9 k-points): 29 min on 32 vCPUs (AMD EPYC)"}, {"method": "HSE06+D3", "program": "dft", "structure_from": "HSE06+D3", "calculation": "the dielectric response", "qualified_as": {"refractive index": "of the electrons alone, at long wavelengths", "birefringence": "of the electrons alone, at long wavelengths; in size"}, "values": {"static permittivity": 7.79, "electronic permittivity": 2.62, "refractive index": 1.62, "birefringence": 0.0189}, "details": {"static permittivity": "a mean over directions, with 8.69 along a, 7.65 across it in the plane of a and b, and 7.03 normal to that of the calculated C2/c cell", "electronic permittivity": "a mean over directions, with 2.62 along a, 2.62 across it in the plane of a and b, and 2.63 normal to that of the calculated C2/c cell"}, "vCPU_hours": 20, "longest_run": "HSE06+D3 DFPT Γ-point phonons with their ground state (52 atoms, 9 k-points): 22 min on 32 vCPUs (AMD EPYC)"}, {"method": "HSEsol", "program": "dft", "structure_from": "HSEsol", "calculation": "the dielectric response", "qualified_as": {"refractive index": "of the electrons alone, at long wavelengths", "birefringence": "of the electrons alone, at long wavelengths; in size"}, "values": {"static permittivity": 7.86, "electronic permittivity": 2.63, "refractive index": 1.62, "birefringence": 0.0168}, "details": {"static permittivity": "a mean over directions, with 8.72 along a, 7.64 across it in the plane of a and b, and 7.22 normal to that of the calculated C2/c cell"}, "vCPU_hours": 79, "longest_run": "HSEsol DFPT Γ-point phonons with their ground state (52 atoms, 9 k-points): 2.2 h on 32 vCPUs (AMD EPYC)"}, {"method": "PBE0", "program": "dft", "structure_from": "PBE0", "calculation": "the dielectric response", "qualified_as": {"refractive index": "of the electrons alone, at long wavelengths", "birefringence": "of the electrons alone, at long wavelengths; in size"}, "values": {"static permittivity": 7.94, "electronic permittivity": 2.6, "refractive index": 1.61, "birefringence": 0.0149}, "details": {"static permittivity": "a mean over directions, with 8.73 along a, 7.76 across it in the plane of a and b, and 7.34 normal to that of the calculated C2/c cell", "electronic permittivity": "a mean over directions, with 2.59 along a, 2.6 across it in the plane of a and b, and 2.6 normal to that of the calculated C2/c cell"}, "vCPU_hours": 107, "longest_run": "PBE0 DFPT Γ-point phonons with their ground state (52 atoms, 9 k-points): 3.1 h on 32 vCPUs (AMD EPYC)"}, {"method": "r²SCAN0", "program": "dft", "structure_from": "r²SCAN0", "calculation": "the dielectric response", "qualified_as": {"refractive index": "of the electrons alone, at long wavelengths", "birefringence": "of the electrons alone, at long wavelengths; in size"}, "values": {"static permittivity": 7.55, "electronic permittivity": 2.54, "refractive index": 1.59, "birefringence": 0.0154}, "details": {"static permittivity": "a mean over directions, with 8.32 along a, 7.39 across it in the plane of a and b, and 6.93 normal to that of the calculated C2/c cell"}, "vCPU_hours": 93, "longest_run": "r²SCAN0 DFPT Γ-point phonons with their ground state (52 atoms, 9 k-points): 2.5 h on 32 vCPUs (AMD EPYC)"}, {"method": "r²SCANh", "program": "dft", "structure_from": "r²SCANh", "calculation": "the dielectric response", "qualified_as": {"refractive index": "of the electrons alone, at long wavelengths", "birefringence": "of the electrons alone, at long wavelengths; in size"}, "values": {"static permittivity": 7.75, "electronic permittivity": 2.62, "refractive index": 1.62, "birefringence": 0.0165}, "details": {"static permittivity": "a mean over directions, with 8.56 along a, 7.59 across it in the plane of a and b, and 7.11 normal to that of the calculated C2/c cell"}, "vCPU_hours": 92, "longest_run": "r²SCANh DFPT Γ-point phonons with their ground state (52 atoms, 9 k-points): 2.6 h on 32 vCPUs (AMD EPYC)"}]}}